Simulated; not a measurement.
{"formula": "HgZnTe2", "space_group": "Pmc2_1", "property": "effective masses", "method": {"name": "r²SCAN+rVV10 without spin–orbit coupling or phonons, as the bare bands' conductivity masses, averaged over each edge's carriers at 300 K", "program": "The DFT code and BoltzTraP2 26.3.1", "known_error": "In our tests against HSE06 with spin–orbit coupling, r²SCAN's mean masses were 8% off for the electrons of 12 semiconductors and 13% off for the holes of nine, which were mostly too light."}, "notes": ["A carrier's mass is the harmonic mean over directions.", "The distance to the next band is the least at one k-point, among the states within 0.1 eV of the edge.", "Spin–orbit coupling on its heavy atoms can change the masses markedly.", "The remaining notes are on the crystal's structure and ground state.", "The ground state's two gaps alone don't show whether spin–orbit coupling has inverted the bands.", "Without spin–orbit coupling, a narrow gap in r²SCAN+rVV10 of a compound of Sb, Te, Hg or Tl can be too wide as well as too narrow.", "With spin–orbit coupling a gap in r²SCAN+rVV10 is usually too narrow, unless the bands are inverted, so it needn't be nearer the real one than the gap without."], "structure": {"cell": {"a": 4.421, "b": 7.71, "c": 7.327}, "sites": [["Hg", "2a", 0, 0.1731, 0], ["Zn", "2b", 0.5, 0.3364, 0.4907], ["Te", "2a", 0, 0.1769, 0.3834], ["Te", "2b", 0.5, 0.3497, 0.8512]], "relaxed_in": "r²SCAN+rVV10", "starting_structure": "a calculated one from the Alexandria database"}, "values": {"electron_mass_mₑ": 0.061, "electron_masses_by_direction_mₑ": {"along c": 0.057, "along a": 0.061, "along b": 0.065}, "electron_density_of_states_mass_mₑ": 0.056, "effective_density_of_conduction_states_at_300_K_per_cm3": 3.3e+17, "conduction_bottom_at": "Γ", "distance_to_the_next_conduction_band_eV": 0.58, "hole_mass_mₑ": 0.47, "hole_masses_by_direction_mₑ": {"along a": 0.24, "along b": 0.86, "along c": 1.1}, "hole_density_of_states_mass_mₑ": 0.62, "effective_density_of_valence_states_at_300_K_per_cm3": 1.2e+19, "valence_top_at": "Γ", "distance_to_the_next_valence_band_eV": 0.02}, "ground_state": {"method": "r²SCAN+rVV10", "program": "dft", "energy_above_hull_meV_per_atom": 13, "magnetic_order": "none"}, "notes_on_the_results": {"notes": ["The remaining notes are on the crystal's structure and ground state.", "Another structure of this formula, one built by analogy in space group I-42d, lies 10 meV per atom below the crystal."]}, "run_times": {"this_property": ["r²SCAN+rVV10 single point with band energies (8 atoms, 90 k-points, bands at 52 k-points): 28 s on 4 vCPUs (AMD EPYC).", "r²SCAN+rVV10 single point with band energies, 5 runs (8 atoms, 90 k-points): from 14 s (bands at 150 k-points) to 19 s (bands at 107 k-points) on 16 vCPUs (AMD EPYC), summing to 84 s.", "BoltzTraP2, band interpolation and Boltzmann transport (8 atoms, 4 bands, 403 irreducible k-points): 16 s on 4 vCPUs (AMD EPYC).", "Together these used 25 vCPU-minutes."]}}